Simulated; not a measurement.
{"formula": "Ag2HgGeS4", "space_group": "Pc", "property": "point defect", "of": {"defect": "Hg on Ge's site"}, "method": {"name": "HSE06 supercell at one k-point, with the atoms held where r²SCAN left them after a search in PBEsol, and corrected for its size", "program": "VASP 6.6.1, with our DFT code for the band gap and the permittivities, and pydefect 0.10.1 for the correction", "known_error": "This sort of defect wasn't checked systematically, but donors' levels deeper than 0.1 eV were 0.3 eV from measured ones on average, and anion vacancies' 0.5 eV."}, "notes": ["Charges from +2 to −2 were calculated, in a supercell of 48 atoms whose images lie 9.6 Å apart. There, at one mean-value k-point, away from Γ, VASP relaxed 15 defect structures with PBEsol, and then, with r²SCAN, the best at each charge that the defect held. A relaxation stops, often at its first step in the second functional, once it is predicted to gain under 4 meV more in the first or 8 meV in the second, and that gain is counted. One that runs out of steps may have up to 50 meV left. The size correction (after Kumagai and Oba) uses a static permittivity of 12.0 to 13.4 by axis.", "This Hg has no valence electron left to give once the defect's charge is −2, so at 0 the further holes are on the host's atoms, some of which may have formed a new bond. Only the nearest neighbours are listed, so longer bonds may be left out.", "The remaining notes are on the crystal's structure and ground state.", "r²SCAN puts Cu's and Ag's filled d levels too high, so such a compound's gap is typically 0.6 to 1.1 eV too narrow, and can close."], "caution": "Some of these results are doubtful; see the notes after them.", "values": {"host_band_gap_eV": 1.54, "stable_charges": [0, -2], "transition_levels": [{"charges": "0/-2", "above_valence_band_eV": 0.93, "below_conduction_band_eV": 0.61}]}, "structure": {"cell": {"a": 6.661, "b": 6.928, "c": 10.405, "beta": 129.46}, "sites": [["Ag", "2a", 0, 0.1512, 0], ["Ag", "2a", 0.2283, 0.317, 0.7537], ["Hg", "2a", 0.7211, 0.3116, 0.2383], ["Ge", "2a", 0.491, 0.1822, 0.4975], ["S", "2a", 0.1596, 0.1835, 0.5001], ["S", "2a", 0.3676, 0.3322, 0.267], ["S", "2a", 0.6081, 0.1179, 0.9922], ["S", "2a", 0.8278, 0.3295, 0.7285]], "relaxed_in": "r²SCAN", "starting_structure": "a calculated one from the Materials Project"}, "ground_state": {"method": "r²SCAN", "program": "our DFT code", "energy_above_hull_meV_per_atom": 0, "magnetic_order": "none"}, "notes_on_the_results": {"notes": ["VASP then ran HSE06 on five of the defect's structures and on the perfect cell, with the atoms held. Those are the states that were stable in r²SCAN or might become so, and the hybrid hasn't tested any other charge. The valence-band top is the perfect cell's highest level, moved by r²SCAN's step from its k-point to the true top, and the gap of 1.5 eV is HSE06's by our DFT code. These values leave out spin–orbit coupling, which narrows the ground state's gap by 0.02 eV.", "A carrier is widely spread in the hybrid. In so small a cell its exchange with itself and the size correction then make its level too deep, so that isn't settled.", "A charge of +1 isn't counted, since its last carriers are probably the band's own, which only so small a cell holds near the defect.", "As the Fermi level rises through the gap, the defect's charge seems to go from +1 to 0, then −2. (+1/0) isn't settled, and came out 0.09 eV above the valence-band top and 1.44 eV below the conduction-band bottom. (0/−2) lies 0.93 eV above the valence-band top and 0.61 eV below the conduction-band bottom. It takes more than one electron at once (negative U), and there the charge −1 lies 0.19 eV higher.", "Counting from the valence-band top, the study from r²SCAN's energies, in the same gap, has (0/−2) at 0.92 eV.", "At a charge of −2, it has 4 S at 2.54 Å, where Ge had 4 S at 2.23 Å. At a charge of 0, it has 3 S at 2.37 to 2.87 Å, where Ge had 4 S at 2.23 Å (of which 1 S is now 3.21 Å away), and lies 1.3 Å off the site, and one S atom has moved 1.2 Å off its site. At a charge of +1, with one unpaired electron and 40% of the atoms' spin on three S, it has 3 S at 2.38 to 2.86 Å, where Ge had 4 S at 2.23 Å (of which 1 S is now 3.21 Å away), and lies 1.3 Å off the site, and one S atom has moved 1.2 Å off its site.", "At a charge of +1 a carrier has a wide orbital, which in so small a cell gains up to 0.12 eV too much by exchange with itself, so it may be bound that much less."]}, "run_times": {"this_property": ["Our DFT code, HSE06 single point with band energies (16 atoms, 54 k-points, bands at 1 k-point): 2.2 min on 32 vCPUs (AMD EPYC).", "Our DFT code, r²SCAN single point with band energies (16 atoms, 54 k-points, bands at 4 k-points): 20 s on 4 vCPUs (AMD EPYC 9R45).", "Our DFT code, r²SCAN DFPT Γ-point phonons, permittivity and Born charges with their ground state (16 atoms, 72 k-points, 294-point k-mesh for the density and further k-points of its own for the field's response): 9.4 min on 16 vCPUs (Intel Xeon).", "pydefect, finite-size charge corrections, 19 runs: 2 to 3 s each on 4 vCPUs (AMD EPYC), summing to 40 s.", "Its runs, timed or not, include those on the perfect crystal, and the semilocal search for the defect's structures."]}}